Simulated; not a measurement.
{"material": "amorphous Al₄₂Y₃₂Hf₂₆ oxynitride with 35% N", "nominal_atomic_percent": {"Al": 17.59, "Hf": 10.89, "N": 20.34, "O": 37.77, "Y": 13.4}, "how_its_cells_were_made": "The learned potential PET-MAD-S 1.6 cooled 6 melts of about 98 atoms (starting temperature 4200 to 4500 K) at 91 to 99 K/ps, with its pressure corrected to DFT's, to 45% of their starting temperature, and then to 300 K in a few ps. VASP, in r²SCAN+rVV10 without spin, then relaxed each glass's atoms and volume at 0 K. Springs kept the hot anions from pairing. So fast a quench leaves more disorder than a real glass has, and the composition may really crystallise or unmix.", "cell": "Number 4 of 6. One cell's values scatter about the glass's.", "atoms_in_the_cell": {"Al": 17, "Hf": 11, "N": 20, "O": 37, "Y": 13}, "structure": {"method": "A learned potential's quench, last relaxed in r²SCAN+rVV10 by our DFT code.", "cubic_cell_side_angstrom": 10.846, "positions_angstrom": {"Al": [[6.65, 7.77, 8.52], [5.51, 6.66, 0.59], [10.37, 9.58, 0.96], [0.88, 4.09, 2.63], [2.36, 9.63, 6.61], [9.07, 4.56, 1.14], [3.57, 6.82, 9.17], [3.6, 1.02, 10.44], [1.01, 8.31, 2.58], [7.74, 7.33, 5.93], [6.56, 1.62, 8.48], [6.14, 3.85, 2.36], [1.48, 7.02, 5.03], [9.73, 6.03, 3.6], [3.71, 8.55, 2.92], [9.41, 10.84, 3.12], [8.24, 9.86, 8.16]], "Hf": [[1.84, 4.91, 7.0], [6.76, 9.79, 2.1], [9.51, 4.64, 5.98], [4.58, 1.13, 2.55], [10.16, 3.9, 9.14], [9.09, 2.72, 3.51], [8.91, 1.54, 6.44], [3.79, 5.14, 3.51], [6.74, 6.48, 3.33], [6.1, 2.95, 5.61], [2.09, 9.2, 10.47]], "N": [[2.95, 5.81, 5.25], [6.82, 1.21, 6.69], [8.08, 3.19, 5.2], [0.32, 5.89, 6.13], [4.89, 9.94, 3.1], [6.59, 7.83, 1.58], [10.84, 4.09, 1.01], [5.82, 4.66, 4.07], [10.81, 9.79, 2.79], [2.2, 2.06, 9.8], [9.67, 10.71, 7.39], [0.56, 10.5, 10.61], [4.88, 1.48, 9.16], [8.35, 6.11, 4.75], [7.83, 10.11, 3.76], [0.04, 7.78, 0.73], [0.92, 5.09, 8.91], [10.38, 4.25, 3.91], [9.87, 1.1, 4.64], [10.36, 2.95, 7.13]], "O": [[2.38, 10.08, 8.32], [1.45, 0.09, 5.91], [2.48, 3.04, 6.64], [6.11, 5.29, 1.45], [2.16, 5.26, 2.31], [8.58, 9.82, 0.83], [6.27, 0.91, 1.45], [8.39, 8.26, 9.05], [6.7, 9.22, 7.38], [2.55, 8.48, 1.52], [4.51, 6.92, 3.05], [7.61, 2.8, 9.29], [3.61, 5.6, 7.93], [4.54, 3.19, 2.28], [3.08, 0.96, 1.3], [0.25, 7.09, 3.68], [3.91, 10.06, 10.39], [6.52, 6.66, 9.94], [5.67, 3.71, 7.4], [6.72, 6.55, 7.22], [8.77, 5.11, 10.36], [7.85, 3.38, 1.91], [4.06, 9.34, 6.27], [5.1, 1.55, 4.52], [4.78, 7.92, 8.52], [10.13, 2.04, 9.99], [6.29, 7.81, 4.93], [1.22, 8.28, 6.4], [9.17, 8.15, 6.47], [9.04, 5.28, 7.85], [1.58, 2.54, 3.07], [2.31, 8.33, 4.0], [9.52, 1.34, 1.95], [3.89, 6.32, 10.8], [8.73, 6.01, 2.13], [1.96, 7.54, 9.32], [7.33, 0.12, 9.26]], "Y": [[8.22, 1.29, 0.1], [0.66, 0.8, 8.6], [3.64, 3.17, 8.56], [1.37, 5.96, 0.27], [10.42, 9.66, 5.42], [4.74, 10.16, 8.37], [7.08, 4.85, 8.76], [6.02, 10.28, 5.2], [0.93, 1.73, 0.87], [8.49, 7.45, 0.31], [10.58, 7.19, 7.93], [4.63, 7.07, 6.27], [1.15, 2.04, 5.14]]}}, "density": {"method": "The volume that VASP's r²SCAN+rVV10 gave after the learned potential's quench.", "known_error": "It was 4% from the measured density (root mean square) in 45 oxide glasses and dense films.", "g_per_cm3": 5.79}, "thermal_conductivity": {"method": "Calculated by the harmonic theory of Allen and Feldman, in r²SCAN+rVV10 without spin, by our plane-wave PAW DFT code. That relaxed the cell's atoms again at its volume, to 0.003 eV/Å, and found its force constants by perturbation theory, at 500 eV and Γ. They were interpolated to 4×4×4 wavevectors, with the long-ranged forces of the Born charges. A mode's diffusivity sums its couplings to the others by the heat flux, and we gave that sum's delta function a Gaussian's standard deviation of 1.3 meV, which is four spacings of the lower half of the modes. The modes have Bose–Einstein statistics, and the structure is frozen at every temperature. Anharmonicity, the long free paths of sound waves, any electrons' heat and a film's interfaces are left out.", "known_error": "It usually reads low, and it failed its check on films. For about 55 bulk oxide glasses at room temperature, it gave a median 0.8 of the measured value, and 0.65 to 1.1 for eight in ten. About a quarter of those were measured as diffusivities, which we multiplied by our own heat capacities. For 19 oxide and nitride films the median was 0.8 too, but that range was 0.5 to 1.6, and it predicted the changes between one laboratory's films no better than assuming none. In–Zn and In–Ga–Zn oxides read 0.45 to 0.75, and no oxide of Hf or Zr could be checked. Other temperatures are nearly unchecked, and the cold values can be much lower still, as Si₃N₄'s was at 100 K.", "at_300_k_w_per_m_k": 0.756, "along_x_y_and_z_at_300_k_w_per_m_k": [0.751, 0.742, 0.776], "by_temperature_w_per_m_k": {"100 K": 0.351, "150 K": 0.496, "200 K": 0.609, "250 K": 0.694, "300 K": 0.756, "400 K": 0.837, "500 K": 0.882, "600 K": 0.91}}, "dielectric_response": {"method": "Perturbation theory in r²SCAN+rVV10 by our DFT code, on a shifted 2×2×2 mesh, with the ions' part from the harmonic modes at Γ. One soft mode can dominate that part in a cell.", "known_error": "These weren't themselves checked against measurements. In 356 oxide cells both constants were a median 2% above those of a method in VASP, whose static constant erred by about 25% against measured oxides. That one was 1.6 to 1.8 times too high for five of nine films with much La or Zr, and only 0.4 to 0.6 of the four highest measured constants, those of Nb₂O₅, SrTa₂O₆, LaLuO₃ and a bismuth borate.", "electronic_dielectric_constant": 4.41, "static_dielectric_constant": 15.6, "mean_born_charges_e": {"Al": 2.72, "Hf": 4.25, "N": -2.82, "O": -2.29, "Y": 3.71}}, "run_times": ["r²SCAN+rVV10 relaxation, perturbation theory with a field and Allen–Feldman sums in our DFT code (98 atoms): 631 s on 16 vCPUs (AMD EPYC)."]}